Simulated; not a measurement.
{"formula": "TlZnSnBr5", "space_group": "C2/c", "property": "electric field gradients and quadrupole couplings", "method": {"name": "r²SCAN+rVV10", "program": "dft", "known_error": "In our tests on 74 crystals, 83 quadrupole couplings of various elements lay typically 10% from the measured ones, and within 25% four times in five, though small ones can be far off."}, "notes": ["The gradients are for atoms at rest. Vzz is the tensor's principal value of largest size. A coupling is the size of eQVzz/h, for the isotope's tabulated quadrupole moment Q (Stone, IAEA, INDC(NDS)-0833, 2021). A site's number counts its element's sites in the structure's order.", "Spin–orbit coupling is left out, which can move the gradients at and beside Tl and Sn. In our tests it moved some heavy elements' by next to nothing, and Bi's in Bi₂Se₃ by over half.", "We haven't compared a gradient at Tl with measurement, so the known error doesn't cover it.", "The remaining notes are on the crystal's structure and ground state.", "Without spin–orbit coupling, the gap in r²SCAN+rVV10 of a halide of Tl or Pb is typically about 10% too narrow."], "values": {"sites": {"Tl": {"Vzz_1e21_V_per_m2": 13.5, "asymmetry": 0.37}, "Zn": {"Vzz_1e21_V_per_m2": -1.37, "asymmetry": 0.33, "isotope": "67Zn", "quadrupole_coupling_size_MHz": 4.04, "highest_NQR_line_MHz": 1.19}, "Sn": {"Vzz_1e21_V_per_m2": -8.99, "asymmetry": 0.14}, "Br1": {"Vzz_1e21_V_per_m2": -15.9, "asymmetry": 0.76, "Vzz_axis": "at 88° to its shortest bond (to Sn)", "isotope": "79Br", "quadrupole_coupling_size_MHz": 119, "highest_NQR_line_MHz": 64.9}, "Br2": {"Vzz_1e21_V_per_m2": 21.8, "asymmetry": 0.52, "Vzz_axis": "at 12° to its shortest bond (to Zn)", "isotope": "79Br", "quadrupole_coupling_size_MHz": 163, "highest_NQR_line_MHz": 85.0}, "Br3": {"Vzz_1e21_V_per_m2": 21.4, "asymmetry": 0.36, "Vzz_axis": "at 13° to its shortest bond (to Zn)", "isotope": "79Br", "quadrupole_coupling_size_MHz": 160, "highest_NQR_line_MHz": 81.5}}}, "structure": {"cell": {"a": 9.336, "b": 12.578, "c": 10.071, "beta": 113.76}, "sites": [["Tl", "4e", 0, 0.3592, 0.25], ["Zn", "4e", 0, 0.683, 0.25], ["Sn", "4a", 0, 0, 0], ["Br", "4e", 0, 0.1055, 0.25], ["Br", "8f", 0.131, 0.2125, 0.6326], ["Br", "8f", 0.1734, 0.4254, 0.95]], "relaxed_in": "r²SCAN+rVV10", "starting_structure": "a calculated one from the Alexandria database"}, "ground_state": {"method": "r²SCAN+rVV10", "program": "dft", "energy_above_hull_meV_per_atom": 56, "magnetic_order": "none"}, "notes_on_the_results": {"notes": ["By Löwdin's projections, Br1's p orbital along the axis of Vzz holds 1.93 electrons, and the two across it 1.72 each on average; Br2's p orbital along the axis of Vzz holds 1.74 electrons, and the two across it 1.87 each on average; Br3's p orbital along the axis of Vzz holds 1.74 electrons, and the two across it 1.88 each on average. These counts move charge from anions to cations, so they compare only between sites with like neighbours, and to about 0.03 electron. In our tests such counts followed large changes of a gradient, but not always those of about 10%."]}, "run_times": {"this_property": ["r²SCAN+rVV10 single point with electric field gradients (16 atoms, 84 k-points): 25 s on 16 vCPUs (Intel Xeon).", "r²SCAN+rVV10 single point (16 atoms, 84 k-points): 17 s on 16 vCPUs (Intel Xeon).", "Together these used 11 vCPU-minutes."]}}